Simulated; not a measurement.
{"formula": "Zr3PN6", "space_group": "Cmc2_1", "property": "optical response and colour of a metal", "method": {"name": "r²SCAN", "program": "dft", "known_error": "In our tests on 21 metals, its reflectance near 633 nm missed the measured one by 4 percentage points in the median, but by 19 to 28 in copper, TiN and AuAl₂, and in an earlier test by 38 in VN."}, "notes": ["The spectrum is that of independent particles, without local fields or spin–orbit coupling. The free electrons' damping isn't calculated, but taken as 0.1 eV. The transitions between bands are smeared by 0.1 eV, and their lifetimes, which would smooth peaks and dips, are left out.", "A reflectance is a flat surface's at normal incidence, and the colour is that of its mirror reflection in daylight. They and ε are means over polarisations. The film is free-standing and has that mean ε, and the sunlight is AM1.5G. The sphere is far smaller than the wavelength, and a value for a range is a mean over photon energy. The dip is the lowest clear local minimum from 390 to 750 nm, and its place is only rough.", "The lowest plasmon is taken as the first energy at which ε₁ rises through zero with an ε₂ under 2, or under 5 if that zero is sharp. The strongest peak of energy loss can lie far higher. Over 8 eV ε₁ often grazes zero, so the plasmon can be many eV wide, and another zero could have counted. Its energy hasn't been tested against measurement."], "caution": "Some of these results are doubtful; see the notes after them.", "structure": {"cell": {"a": 8.681, "b": 10.865, "c": 4.92}, "sites": [["Zr", "4a", 0, 0.1071, 0], ["Zr", "8b", 0.1873, 0.392, 0.048], ["P", "4a", 0, 0.3039, 0.5939], ["N", "4a", 0, 0.2897, 0.2663], ["N", "4a", 0, 0.4457, 0.7194], ["N", "8b", 0.1504, 0.2399, 0.7408], ["N", "8b", 0.1601, 0.0111, 0.2861]], "relaxed_in": "r²SCAN", "starting_structure": "a calculated one from the Alexandria database"}, "values": {"unscreened_plasma_energy_of_free_electrons_eV": 2.43, "least_unscreened_plasma_energy_over_polarisations_eV": 0.57, "polarisation_of_plasmon_and_onset": "along c", "lowest_plasmon_eV": 13.37, "interband_onset_eV": null, "reflectance_percent": {"450 nm": 22, "550 nm": 20, "633 nm": 20, "650 nm": 20}, "permittivity_at_633_nm": {"ε1": 5.7, "ε2": 1.8}, "dip_in_reflectance": {"wavelength_nm": 530, "reflectance_percent": 20}, "interband_ε2": {"0.5 eV": 6.9, "0.75 eV": 4.2, "1 eV": 4.0, "1.25 eV": 3.4, "1.5 eV": 2.5, "2 eV": 1.7, "3 eV": 1.5, "5 eV": 6.2}, "colour_CIELAB": {"L*": 52, "a*": 1, "b*": -3, "C*": 4}, "sunlight_absorbed_by_an_opaque_piece_percent": 71, "daylight_through_a_10_nm_film_percent": 78, "width_of_hyperbolic_range_eV": 1.06, "absorption_of_a_small_sphere_in_water_um2_per_um3": {"400 to 700 nm": 5.5, "700 to 1350 nm": 9.5}, "mean_interband_ε2_from_800_to_2500_nm": 3.9}, "ground_state": {"method": "r²SCAN", "program": "dft", "energy_above_hull_meV_per_atom": 72, "magnetic_order": "none"}, "notes_on_the_results": {"notes": ["The free electrons' plasma energy is 2.43 eV (0.6 along a, 0.6 along b and 4.1 along c). The plasmon is given for light polarised along c, where the crystal conducts best. That polarisation's ε₁ first rises through zero at 1.73 eV, but with an ε₂ of 2.9 that is too damped to count as a plasmon. With such a loss a zero counts only if its width is under a fifth of its energy, and this one's width is 0.56 eV. The lowest zero that is sharp, or has little loss, is the plasmon at 13.37 eV.", "Up to 8 eV, the mean ε₂ of the transitions between bands has a local peak of 7.7 at 5.7 eV. For light polarised along c, the ε₂ of the transitions between bands is already over 1 at 0.3 eV, the lowest energy that is looked at, so no onset is given. A clear window, in which it stays under 1 just above the plasmon, is looked for only where the plasmon lies under 5 eV.", "At 633 nm, depending on the polarisation, it reflects 22% along a, 22% along b and 15% along c, a contrast of 7 points.", "Between 0.5 and 5 eV, a small sphere of it in water absorbs with its most prominent peak at 1.48 eV, where its cross-section for each volume is 16 μm² per μm³ and ε is −2.7 + 3.8i for the polarisation that absorbs most. By 5 eV that cross-section has risen further, to 21. The sphere's plasmon needs ε₁ near −3.5 and a small ε₂.", "From 0.3 eV, the lowest energy that is looked at, to 1.36 eV the crystal is hyperbolic: ε₁ is negative for one polarisation and positive for another, and in both larger in size than ε₂. The loss matters least at 0.60 eV, where ε is 8.1 + 3.7i along a, 7.5 + 2.2i along b and −43 + 16i along c. Its upper end is set by the negative ε₁, and just beyond it ε is −4.4 + 4.4i along c.", "Its free electrons move almost only along one direction. Such a metal often opens a gap by a Peierls distortion, which needs a larger cell or less symmetry than the relaxation allows."]}, "run_times": {"this_property": ["r²SCAN single point with independent-particle optics (20 atoms, 250 k-points, 178 bands, k·p interpolation between the k-points): 60 s on 16 vCPUs (AMD EPYC)."]}}